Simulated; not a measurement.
{"formula": "MgCdZn2Se4", "space_group": "I-42m", "property": "point defect", "of": {"defect": "Se vacancy"}, "method": {"name": "HSE06 supercell at one k-point, with the atoms held where r²SCAN+rVV10 left them after a search in PBEsol, and corrected for its size", "program": "VASP 6.6.1, with our DFT code for the band gap and the permittivities, and pydefect 0.10.1 for the correction", "known_error": "Seven anion vacancies' levels were 0.5 eV from measured ones on average."}, "notes": ["Charges from +2 to −2 were calculated, in a supercell of 48 atoms whose images lie 10.9 Å apart. There, at one mean-value k-point, away from Γ, VASP relaxed 13 defect structures with PBEsol, and then, with r²SCAN+rVV10, the best at each charge that the defect held. A relaxation stops, often at its first step in the second functional, once it is predicted to gain under 4 meV more in the first or 8 meV in the second, and that gain is counted. One that runs out of steps may have up to 50 meV left. The size correction (after Kumagai and Oba) uses a static permittivity of 8.7 to 8.8 by axis.", "Only the nearest neighbours are listed, so longer bonds may be left out.", "The remaining notes are on the crystal's structure and ground state.", "The gap in r²SCAN+rVV10 is typically 20 to 30% too narrow, by our tests."], "caution": "Some of these results are doubtful; see the notes after them.", "values": {"host_band_gap_eV": 2.43, "stable_charges": [2, 0], "transition_levels": [{"charges": "+2/0", "above_valence_band_eV": 1.32, "below_conduction_band_eV": 1.11}]}, "structure": {"cell": {"a": 5.795, "c": 11.774}, "sites": [["Mg", "2a", 0, 0, 0], ["Cd", "2b", 0, 0, 0.5], ["Zn", "4d", 0, 0.5, 0.25], ["Se", "8i", 0.2438, 0.2438, 0.1343]], "relaxed_in": "r²SCAN+rVV10", "starting_structure": "a calculated one from the Alexandria database"}, "ground_state": {"method": "r²SCAN+rVV10", "program": "our DFT code", "energy_above_hull_meV_per_atom": 22, "magnetic_order": "none"}, "notes_on_the_results": {"notes": ["VASP then ran HSE06 on five of the defect's structures and on the perfect cell, with the atoms held. Those are the states that were stable in r²SCAN or might become so, and the hybrid hasn't tested any other charge. The valence-band top is the perfect cell's highest level, moved by r²SCAN's step from its k-point to the true top, and the gap of 2.4 eV is HSE06's by our DFT code.", "As the Fermi level rises through the gap, the defect's charge goes from +2 to 0. (+2/0) lies 1.32 eV above the valence-band top and 1.11 eV below the conduction-band bottom. It takes more than one electron at once (negative U), and there the charge +1 lies 0.26 eV higher. No negative state was found to be stable in the gap (though the crossing (0/−1) lies only 0.44 eV inside the conduction band).", "Counting from the valence-band top, the study from r²SCAN+rVV10's energies, in the same gap, has (+2/0) at 1.15 eV.", "At a charge of +2, its 2 nearest Zn (at first 2.46 Å away) move about 0.65 Å outwards, its nearest Mg (at first 2.55 Å away) moves about 0.5 Å outwards, and its nearest Cd (at first 2.63 Å away) moves about 0.55 Å outwards. At a charge of 0, one Cd atom nearby moves 1.0 Å towards the site, and then has 3 Se at 2.79 to 2.94 Å, 1 Zn at 2.85 Å and 1 Mg at 3.09 Å.", "HSE06 often makes so wide a gap too narrow, by a few tenths of an eV or, in the widest, by over 2 eV, so levels may lie further from one edge or both than is given, and one just inside the true gap may be missed."]}, "run_times": {"this_property": ["Our DFT code, r²SCAN single point, 2 runs (8 atoms): 9 s (75 k-points) and 13 s (200 k-points) on 4 vCPUs (AMD EPYC).", "Our DFT code, r²SCAN single point with band energies, 2 runs (8 atoms, 75 k-points): 9 s (bands at 3 k-points) and 21 s (bands at 49 k-points) on 4 vCPUs (AMD EPYC).", "Our DFT code, HSE06 single point with band energies (8 atoms, 75 k-points, bands at 1 k-point): 51 s on 16 vCPUs (AMD EPYC).", "Our DFT code, r²SCAN single point with band energies (8 atoms, 5×5×5 k-mesh, bands at 4 k-points): 11 s on 4 vCPUs (AMD EPYC).", "Our DFT code, r²SCAN DFPT Γ-point phonons, permittivity and Born charges with their ground state (8 atoms, 75 k-points, 6×6×6 k-mesh for the density and further k-points of its own for the field's response): 40 s on 16 vCPUs (AMD EPYC).", "pydefect, finite-size charge corrections, 18 runs: 2 to 3 s each on 4 vCPUs (AMD EPYC), summing to 41 s.", "Its runs, timed or not, include those on the perfect crystal, and the semilocal search for the defect's structures."]}}